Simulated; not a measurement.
{"guest": "Zn", "face": "PtSi(011)", "about": "Zn in place of Si, from the face inwards. That bears on whether it gathers at the face of a growing film of PtSi, or is buried in it. The face was cut from the crystal with a = 5.66, b = 3.63, c = 5.97 Å, with Si outermost.", "method": "Plane-wave PAW DFT in VASP 6.6.1, with its usual datasets at 450 eV. rev-vdW-DF2 made the structures, from the proposals of the learned potential PET-MAD. RPBE, BEEF-vdW and r²SCAN+rVV10 are single points on those, with all lengths scaled to each one's own lattice. The face is an ideal one, in a small cell with no other defect, and energies are electronic unless they say otherwise. The slab is Pt32Si32, 11.3 Å thick with its lowest 20 atoms held, in a cell of 0.79 nm² by 24.9 Å. Its k-mesh is 3×3 for structures and 4×4 shifted for energies, which are extrapolated from a Gaussian smearing of 0.2 eV, and have a dipole correction. The slab's runs have no spin, and each state was tested for a magnet from one start in rev-vdW-DF2. As the clean slab relaxed, an atom moved by 0.34 Å from the ideal cut. Against rev-vdW-DF2's, lengths are +0.7% in RPBE, +0.5% in BEEF-vdW, -0.5% in r²SCAN+rVV10. The guest is counted from solid Zn, and the atom that it replaces from solid Si, which needn't be in equilibrium with this compound.", "search": "One Si atom was replaced in each of 4 of its planes. At each site, PET-MAD relaxed 32 starts up to 1.5 Å off the site, and DFT the lowest one or two that stayed within 2.4 Å of it and left the other atoms on theirs. Any structure in which whole planes of the film had slid was set aside, even if lower, since these values are for the unfaulted film. The guest may be lower between the atoms, on top of the face, or where a neighbour has filled the site, none of which is sought here, and nor is any barrier.", "known_errors": ["Our check against measurements, mostly quoted ones, had only lone atoms in pure metals, with no halogen and only two on a lattice site. It added the interstitials' zero-point energies. For the deepest H's energy against the enthalpy of solution in the bulk, in 14 cases (H), rev-vdW-DF2 was off by a mean 0.11 eV (24% of their mean size), and by 21% in the changes between them, which met our mark. The first figure is 42% in RPBE, 52% in BEEF-vdW and 23% in r²SCAN+rVV10. For the face's state against the deepest, beside the enthalpy of segregation, in 15 cases (C, S, Si and H), rev-vdW-DF2 was off by a mean 0.29 eV (23% of their mean size), and by 56% in the changes between them, which missed our mark. The first figure is 25% in RPBE, 25% in BEEF-vdW and 30% in r²SCAN+rVV10. Those on a lattice site were off by 0.70 eV (50%) and 0.75 eV (79%), against measurements that we had marked beforehand as weak.", "In random samples, the differences between a case's states and tops moved by a mean 0.01 eV (1% of their mean size) and at most 0.10 eV, in 174 cases, with two more k-points each way in rev-vdW-DF2. Lone atoms' formation energies then moved by a mean 0.01 eV (1% of their mean size) and at most 0.14 eV, in 171 cases. The Bader charges' grid wasn't tested.", "Our DFT code, a second code with its own datasets, differed on the energies between states and tops by a mean 0.02 eV (1% of their mean size) and at most 0.14 eV, in 122 cases, and in r²SCAN+rVV10 by a mean 0.02 eV (1% of their mean size) and at most 0.15 eV, in 122 cases. It didn't repeat the formation energies.", "On lattice sites, a larger slab moved those differences in rev-vdW-DF2 by a mean 0.11 eV (13% of their mean size) and at most 0.53 eV, in 18 cases, and the formation energies by a mean 0.09 eV (5% of their mean size) and at most 0.59 eV, in 20 cases.", "Between the atoms, a larger slab moved those differences in rev-vdW-DF2 by a mean 0.08 eV (4% of their mean size) and at most 0.37 eV, in 9 cases, and the formation energies by a mean 0.05 eV (4% of their mean size) and at most 0.20 eV, in 9 cases.", "With three times the starts, on the same potential, 1 of 119 states and 1 of 15 tops were new or over 0.05 eV lower."], "sites": [{"site_under_the_outermost_atoms_Å": 0.0, "the_guest_lies": "in the site", "formation_energy_eV": {"rev-vdW-DF2": -0.13, "RPBE": -0.19, "BEEF-vdW": -0.27, "r²SCAN+rVV10": -0.19, "range": "0.14 eV, 72% of their mean size", "signs": "agree"}, "energy_over_that_at_5.1_Å_eV": {"rev-vdW-DF2": -0.05, "RPBE": -0.12, "BEEF-vdW": -0.13, "r²SCAN+rVV10": 0.02, "range": "0.15 eV, of values near zero", "signs": "too near zero to tell"}, "in_rev-vdW-DF2": {"move_off_the_site_Å": 0.03, "height_over_the_clean_face's_outermost_atoms_Å": -0.02, "nearest_neighbours_Å": {"Pt": [2.53, 2.58, 2.59, 2.6], "Si": [2.69]}, "bader_charge_e": 0.45, "largest_move_of_a_film_atom_Å": 0.09, "it_and_its_neighbours_Å": "Zn 0.00 0.00 -0.02; Pt -0.01 -2.35 -0.98; Pt -2.27 -0.42 -1.17; Pt -1.00 2.17 -1.00; Pt 2.26 -0.54 -1.20; Si 1.26 1.60 -1.79"}}, {"site_under_the_outermost_atoms_Å": 1.9, "the_guest_lies": "in the site", "formation_energy_eV": {"rev-vdW-DF2": 0.35, "RPBE": 0.34, "BEEF-vdW": 0.28, "r²SCAN+rVV10": 0.27, "range": "0.08 eV, 26% of their mean size", "signs": "agree"}, "energy_over_that_at_5.1_Å_eV": {"rev-vdW-DF2": 0.44, "RPBE": 0.41, "BEEF-vdW": 0.42, "r²SCAN+rVV10": 0.47, "range": "0.06 eV, 14% of their mean size", "signs": "agree"}, "in_rev-vdW-DF2": {"move_off_the_site_Å": 0.14, "height_over_the_clean_face's_outermost_atoms_Å": -1.99, "nearest_neighbours_Å": {"Pt": [2.54, 2.56, 2.56, 2.61, 2.62, 2.7], "Si": [2.68, 2.9]}, "bader_charge_e": 0.47, "largest_move_of_a_film_atom_Å": 0.22, "it_and_its_neighbours_Å": "Zn 0.00 0.00 -1.99; Pt 0.04 2.38 -1.11; Pt 2.28 0.49 -0.93; Pt 0.93 -2.22 -1.12; Pt -2.34 0.48 -0.95; Pt -0.45 -1.08 -4.33; Si -1.25 -1.56 -0.20; Pt 0.92 1.57 -3.98; Si -2.63 -0.58 -3.06"}}, {"site_under_the_outermost_atoms_Å": 3.1, "the_guest_lies": "in the site", "formation_energy_eV": {"rev-vdW-DF2": 0.01, "RPBE": -0.01, "BEEF-vdW": -0.08, "r²SCAN+rVV10": -0.13, "range": "0.14 eV, of values near zero", "signs": "too near zero to tell"}, "energy_over_that_at_5.1_Å_eV": {"rev-vdW-DF2": 0.09, "RPBE": 0.06, "BEEF-vdW": 0.06, "r²SCAN+rVV10": 0.08, "range": "0.03 eV, of values near zero", "signs": "agree"}, "in_rev-vdW-DF2": {"move_off_the_site_Å": 0.04, "height_over_the_clean_face's_outermost_atoms_Å": -3.04, "nearest_neighbours_Å": {"Pt": [2.5, 2.53, 2.57, 2.61, 2.65, 2.65], "Si": [2.85, 2.91]}, "bader_charge_e": 0.55, "largest_move_of_a_film_atom_Å": 0.16, "it_and_its_neighbours_Å": "Zn 0.00 0.00 -3.04; Pt -0.95 -0.65 -0.82; Pt 2.31 0.43 -3.97; Pt -2.33 0.46 -4.02; Pt 0.00 2.33 -4.21; Pt 0.92 -2.19 -4.21; Pt 1.34 1.14 -1.06; Si -1.30 -1.58 -5.02; Si 0.03 -2.67 -1.89"}}, {"site_under_the_outermost_atoms_Å": 5.1, "the_guest_lies": "in the site", "formation_energy_eV": {"rev-vdW-DF2": -0.08, "RPBE": -0.07, "BEEF-vdW": -0.14, "r²SCAN+rVV10": -0.21, "range": "0.14 eV, 112% of their mean size", "signs": "agree"}, "in_rev-vdW-DF2": {"move_off_the_site_Å": 0.06, "height_over_the_clean_face's_outermost_atoms_Å": -5.1, "nearest_neighbours_Å": {"Pt": [2.55, 2.55, 2.56, 2.62, 2.62, 2.67], "Si": [2.86, 2.87]}, "bader_charge_e": 0.5, "largest_move_of_a_film_atom_Å": 0.14, "it_and_its_neighbours_Å": "Zn 0.00 0.00 -5.10; Pt -2.31 -0.45 -4.14; Pt 0.84 0.71 -7.40; Pt 2.31 -0.51 -4.13; Pt -0.95 2.14 -3.93; Pt 0.00 -2.35 -3.94; Pt -1.44 -1.16 -7.03; Si 1.31 1.59 -3.12; Si -0.09 2.68 -6.14"}}], "run_times": ["rev-vdW-DF2 single points on a crystal at several volumes in VASP, 3 runs (2 to 8 atoms): 395 to 790 s each on 16 vCPUs (AMD EPYC).", "RPBE single points on a crystal at several volumes in VASP, 3 runs (2 to 8 atoms): 23 to 208 s each on 16 vCPUs (AMD EPYC).", "BEEF-vdW single points on a crystal at several volumes in VASP, 3 runs (2 to 8 atoms): 263 to 862 s each on 16 vCPUs (AMD EPYC, Intel Xeon).", "r²SCAN+rVV10 single points on a crystal at several volumes in VASP, 3 runs (2 to 8 atoms): 166 to 845 s each on 16 vCPUs (AMD EPYC).", "a search with the learned potential PET-MAD, 5 runs (64 atoms): 49 to 95 s each on 16 vCPUs (AMD EPYC).", "rev-vdW-DF2 relaxation of a slab in VASP, with the learned potential PET-MAD choosing the steps, 6 runs (64 atoms): 437 to 879 s each on 16 vCPUs (AMD EPYC).", "rev-vdW-DF2 single point on a slab in VASP, with Bader's charges by critic2, 5 runs (64 atoms): 338 to 568 s each on 16 vCPUs (AMD EPYC, Intel Xeon).", "RPBE, BEEF-vdW and r²SCAN+rVV10 single points on a slab in VASP, 5 runs (64 atoms): 1,719 to 3,070 s each on 16 vCPUs (AMD EPYC, Intel Xeon).", "rev-vdW-DF2 test for spin in VASP, 5 runs (64 atoms): 1,245 to 9,165 s each on 16 vCPUs (AMD EPYC)."]}